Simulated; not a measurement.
{"material": "amorphous SiO₂/largely crystalline HfO₂ with an oxide layer of 75% Ge and 25% Pr", "family": "dipole layers between amorphous silica and largely crystalline hafnia", "design": {"dopant": "Ge", "codopant": "Pr", "share": 25}, "added_cations_1e14_per_cm2": {"Ge": 5.44, "Pr": 1.81}, "method": "Learned potentials made this structure. NEP89 quenched the two films, and PET-MAD relaxed them, and then, with every mass set to 25 u, melted the middle of the stack at 5000 K, held it at 3200 K for 4.5 ps, cooled it to 1400 K in 9 ps and then to 100 K, and relaxed it. r²SCAN in our DFT code at 500 eV (PAW, Γ point, dipole correction) then relaxed it for up to 12 steps, towards 0.12 eV/Å. Atoms tagged 0 stayed where the potentials put them, and those tagged 2 moved as one body. The undoped stacks' and crystalline oxides' values were calculated beforehand in our DFT code, with the same PAW files. A threshold shift is the vacuum step of a blank, which is the same stack with a layer of HfO₂, less this stack's. The learned potential is poor for open 4f shells, so it melted La in place of Pr, and only the DFT relaxation tells the two apart. There Pr is trivalent, with its 4f electrons held in the core, so their levels are left out of the gap.", "check_against_measurements": "This method missed its check: for six elements, differences between mean shifts were 0.32 V off, where 0.25 was allowed and predicting no change gives 0.44. That supports a large change's direction, and not its size. The other quantities are unchecked. No measured shift was compared for Ge. No measured shift was compared for Pr.", "limits": "There is no silicon channel, gate metal or fixed charge, and the layer was put at the interface by hand. The potentials have no explicit long-range electrostatics. PET-MAD's energies favour large dipoles more than r²SCAN's do, so it probably exaggerates differences between layers. The slab's free faces can set its gap. The melt's height is fixed by an assumed volume for each oxide, which the added thickness mostly repeats.", "note": "This is one small glass. Its step scatters from glass to glass by 0.6 to 1.2 V, depending on the layer, so only the mean of many is a prediction. A state's shares are as our DFT code divides it among the atoms, and another division would give other shares.", "caution": "Some of these results are doubtful; see the notes after them.", "zero_of_the_shifts": "The blank only adds HfO₂ to HfO₂, which should shift nothing, yet its vacuum step lies 0.26 ± 0.05 V from that of the stack with no layer, for an unknown cause. So the zero of these shifts is unsure by about that much, and those from the blank were mostly more negative than the measured ones. This layer's mean shift is negative from the blank and positive from the stack with no layer, so the calculation doesn't show which way it moves a threshold.", "threshold_shift_of_all_cells_V": {"mean": -0.194, "standard_error": 0.071, "cells": 126, "mean_from_the_stack_with_no_layer": 0.079}, "r2SCAN": {"vacuum_step_hafnia_less_silica_eV": -1.556, "slab_gap_eV": 3.577, "highest_filled_state_shares": {"O": 0.95, "Si": 0.0, "Hf": 0.05, "Ge": 0.0, "Pr": 0.0}, "lowest_empty_state_shares": {"O": 0.56, "Si": 0.02, "Hf": 0.09, "Ge": 0.31, "Pr": 0.01}, "threshold_shift_V": -0.104, "largest_force_left_eV_per_angstrom": 0.087, "dopants": {"Ge": {"effective_coordination_number": 4.31, "oxygen_bond_angstrom": 1.789, "share_of_its_oxygens_on_Si": 0.42, "share_of_its_oxygens_on_Hf": 0.62}, "Pr": {"effective_coordination_number": 5.48, "oxygen_bond_angstrom": 2.47, "share_of_its_oxygens_on_Si": 0.5, "share_of_its_oxygens_on_Hf": 0.57}}, "Si_O_Si_bridges": 41, "oxygens_on_one_Si": 15, "O_O_bonds": 0}, "structure_from_the_learned_potentials": {"cell_angstrom": [10.5, 10.5, 29.0], "elements": "O O O O O O Si O O O O Si O Si O O O O O O Si Si O O O Si O O Si Si O O Si O O O Si Si O O O Si O Si O Si O O O O O Si Si Si O O Si Si O Si O Si O Si O O O Si O O O Si O Hf Hf O O Hf O Hf Hf O O Hf O O Hf O O O O O Hf Hf Hf O O O O O O Hf O Hf O O O Hf O Hf O Hf Hf Hf O O Hf O O O O O O Hf O O O O O O O O Hf O O O Hf Hf O O Hf Hf O O O O O Ge Pr Ge Ge O O O O Pr O O O O Ge Ge O O O Ge O", "tags": "01110010100100101010101110010100001011001011010001100111001001001101110112221122112222222111111122212222122211122111112121111222112112212122211111111111111111111111111", "positions_angstrom": [[5.513, 0.102, 5.455], [9.614, 0.705, 9.731], [0.084, 6.975, 14.842], [6.085, 7.113, 10.356], [1.048, 9.253, 6.219], [4.401, 6.578, 8.343], [4.333, 3.451, 9.577], [0.268, 1.223, 5.414], [4.919, 2.134, 10.37], [9.171, 1.807, 7.4], [7.974, 6.078, 5.286], [10.271, 1.182, 17.65], [6.774, 4.021, 6.264], [9.333, 6.546, 8.028], [6.963, 0.091, 15.009], [2.059, 8.61, 8.532], [8.257, 0.283, 11.936], [5.366, 3.629, 8.346], [9.575, 6.595, 9.647], [2.837, 3.448, 8.906], [5.043, 7.715, 9.282], [8.251, 4.642, 6.065], [6.773, 3.999, 12.096], [6.335, 8.982, 12.2], [7.301, 3.279, 14.376], [6.03, 10.327, 8.469], [4.247, 4.987, 6.301], [6.434, 0.015, 10.03], [10.263, 1.562, 8.553], [2.335, 8.666, 10.078], [8.074, 7.434, 7.473], [4.642, 2.486, 6.047], [9.298, 1.867, 5.78], [9.106, 3.44, 5.343], [0.347, 0.44, 12.079], [2.879, 0.58, 5.954], [6.702, 10.47, 11.639], [1.849, 0.735, 11.518], [4.71, 0.629, 7.929], [7.489, 8.835, 5.359], [8.578, 5.351, 14.261], [4.408, 0.924, 6.339], [1.35, 7.645, 10.877], [9.274, 6.816, 13.902], [7.22, 0.104, 7.416], [7.115, 4.852, 13.498], [5.75, 8.758, 8.232], [9.016, 5.047, 7.454], [2.831, 7.26, 6.398], [9.832, 6.805, 12.365], [9.581, 8.883, 10.812], [1.318, 0.357, 6.334], [1.547, 7.996, 7.125], [1.571, 3.442, 9.976], [7.134, 6.387, 12.64], [1.986, 2.288, 11.111], [7.268, 7.373, 6.04], [4.265, 6.544, 6.721], [6.001, 1.169, 12.522], [5.257, 3.793, 6.733], [1.049, 0.831, 7.871], [6.076, 7.376, 11.955], [5.643, 7.14, 6.079], [7.098, 10.354, 5.804], [1.422, 4.721, 10.92], [3.907, 8.355, 10.266], [0.276, 7.023, 7.408], [9.603, 10.449, 11.148], [4.645, 7.031, 12.739], [0.254, 2.976, 9.181], [8.124, 0.929, 5.142], [10.215, 7.407, 10.914], [2.818, 10.38, 17.784], [0.465, 1.862, 23.427], [0.466, 7.117, 23.425], [5.718, 3.016, 23.849], [1.014, 4.522, 15.021], [5.925, 1.795, 14.686], [9.219, 8.267, 23.85], [9.216, 9.702, 22.322], [2.162, 3.369, 18.548], [8.143, 7.242, 18.937], [2.21, 8.265, 23.852], [7.465, 7.119, 23.43], [7.465, 0.613, 21.841], [3.965, 0.613, 21.839], [2.216, 4.451, 22.329], [5.716, 8.266, 23.858], [9.216, 5.825, 23.799], [7.807, 8.772, 17.029], [4.245, 0.661, 15.142], [2.62, 7.852, 16.931], [3.745, 9.395, 16.292], [1.362, 6.331, 16.153], [6.521, 8.645, 18.871], [0.099, 7.36, 17.568], [7.469, 3.339, 22.034], [3.966, 5.864, 21.844], [0.469, 5.856, 21.846], [6.782, 4.98, 17.708], [0.467, 3.33, 22.036], [3.965, 7.115, 23.43], [5.713, 0.575, 23.796], [2.214, 9.7, 22.32], [1.819, 2.148, 14.061], [0.466, 8.58, 22.027], [2.218, 5.823, 23.8], [5.717, 4.456, 22.324], [2.59, 2.804, 16.67], [4.058, 0.3, 19.455], [5.895, 5.313, 14.597], [5.715, 9.704, 22.326], [9.219, 4.454, 22.328], [5.504, 3.296, 18.41], [5.572, 4.537, 20.222], [2.347, 7.138, 19.474], [3.941, 5.924, 19.748], [5.589, 9.668, 20.287], [2.214, 3.012, 23.857], [8.254, 9.789, 19.389], [3.966, 3.338, 22.039], [0.995, 5.027, 17.813], [2.087, 4.68, 20.189], [1.633, 8.848, 18.571], [4.298, 4.352, 10.983], [9.214, 0.572, 23.794], [3.966, 8.587, 22.041], [0.465, 0.606, 21.842], [9.338, 5.008, 20.077], [0.717, 1.968, 18.685], [7.464, 5.865, 21.846], [7.519, 3.275, 19.273], [7.394, 5.454, 19.578], [9.216, 3.014, 23.854], [5.714, 5.824, 23.798], [3.717, 2.274, 19.212], [7.466, 1.869, 23.423], [0.479, 6.104, 19.591], [7.465, 8.587, 22.039], [2.214, 0.57, 23.792], [3.965, 1.865, 23.425], [7.725, 1.335, 19.704], [2.432, 9.783, 20.173], [10.479, 10.03, 17.725], [6.029, 2.579, 16.58], [10.449, 8.232, 19.717], [10.402, 1.98, 16.17], [7.218, 8.931, 15.37], [8.191, 3.702, 16.45], [5.404, 2.903, 11.897], [9.301, 8.554, 18.326], [3.029, 0.326, 12.542], [4.511, 2.977, 13.443], [3.908, 4.666, 18.198], [3.166, 6.191, 14.865], [2.64, 4.564, 12.79], [5.615, 6.97, 19.434], [8.299, 8.087, 14.315], [5.938, 1.326, 19.079], [2.057, 10.228, 10.311], [1.3, 2.904, 15.561], [2.736, 0.642, 14.209], [8.714, 1.479, 17.919], [2.131, 9.772, 15.049], [5.451, 8.155, 15.32], [4.801, 6.656, 14.467], [5.145, 9.542, 17.763]]}, "structure_after_r2SCAN": {"cell_angstrom": [10.5, 10.5, 29.0], "elements": "O O O O O O Si O O O O Si O Si O O O O O O Si Si O O O Si O O Si Si O O Si O O O Si Si O O O Si O Si O Si O O O O O Si Si Si O O Si Si O Si O Si O Si O O O Si O O O Si O Hf Hf O O Hf O Hf Hf O O Hf O O Hf O O O O O Hf Hf Hf O O O O O O Hf O Hf O O O Hf O Hf O Hf Hf Hf O O Hf O O O O O O Hf O O O O O O O O Hf O O O Hf Hf O O Hf Hf O O O O O Ge Pr Ge Ge O O O O Pr O O O O Ge Ge O O O Ge O", "tags": "01110010100100101010101110010100001011001011010001100111001001001101110112221122112222222111111122212222122211122111112121111222112112212122211111111111111111111111111", "positions_angstrom": [[5.513, 0.102, 5.455], [9.628, 0.685, 9.721], [0.135, 6.985, 14.778], [6.114, 7.108, 10.33], [1.048, 9.253, 6.219], [4.401, 6.578, 8.343], [4.331, 3.449, 9.568], [0.268, 1.223, 5.414], [4.91, 2.126, 10.357], [9.171, 1.807, 7.4], [7.974, 6.078, 5.286], [10.321, 1.204, 17.551], [6.774, 4.021, 6.264], [9.333, 6.546, 8.028], [6.995, 0.084, 14.938], [2.059, 8.61, 8.532], [8.288, 0.294, 11.931], [5.366, 3.629, 8.346], [9.582, 6.598, 9.64], [2.837, 3.448, 8.906], [5.053, 7.712, 9.276], [8.251, 4.642, 6.065], [6.808, 4.002, 12.054], [6.384, 8.979, 12.177], [7.356, 3.266, 14.312], [6.03, 10.327, 8.469], [4.247, 4.987, 6.301], [6.454, 0.026, 10.019], [10.263, 1.562, 8.553], [2.357, 8.68, 10.07], [8.074, 7.434, 7.473], [4.642, 2.486, 6.047], [9.298, 1.867, 5.78], [9.106, 3.44, 5.343], [0.384, 0.43, 12.056], [2.879, 0.58, 5.954], [6.738, 10.471, 11.621], [1.88, 0.744, 11.489], [4.71, 0.629, 7.929], [7.489, 8.835, 5.359], [8.616, 5.349, 14.244], [4.408, 0.924, 6.339], [1.367, 7.672, 10.874], [9.317, 6.808, 13.857], [7.22, 0.104, 7.416], [7.163, 4.842, 13.462], [5.75, 8.758, 8.232], [9.016, 5.047, 7.454], [2.831, 7.26, 6.398], [9.868, 6.759, 12.328], [9.589, 8.873, 10.827], [1.318, 0.357, 6.334], [1.547, 7.996, 7.125], [1.571, 3.453, 9.974], [7.179, 6.383, 12.615], [2.002, 2.305, 11.112], [7.268, 7.373, 6.04], [4.265, 6.544, 6.721], [6.033, 1.176, 12.489], [5.257, 3.793, 6.733], [1.049, 0.831, 7.871], [6.126, 7.375, 11.924], [5.643, 7.14, 6.079], [7.098, 10.354, 5.804], [1.437, 4.737, 10.906], [3.925, 8.357, 10.264], [0.276, 7.023, 7.408], [9.628, 10.442, 11.142], [4.696, 7.038, 12.702], [0.254, 2.972, 9.19], [8.124, 0.929, 5.142], [10.241, 7.402, 10.897], [2.897, 10.399, 17.708], [0.552, 1.889, 23.333], [0.553, 7.144, 23.331], [5.805, 3.042, 23.754], [1.064, 4.544, 14.934], [5.968, 1.792, 14.624], [9.306, 8.294, 23.756], [9.303, 9.729, 22.227], [2.229, 3.389, 18.464], [8.216, 7.274, 18.859], [2.297, 8.292, 23.757], [7.552, 7.146, 23.336], [7.552, 0.64, 21.746], [4.052, 0.64, 21.744], [2.302, 4.478, 22.234], [5.803, 8.294, 23.763], [9.303, 5.852, 23.704], [7.879, 8.781, 16.942], [4.283, 0.683, 15.086], [2.68, 7.877, 16.854], [3.813, 9.411, 16.221], [1.423, 6.355, 16.074], [6.59, 8.672, 18.779], [0.15, 7.374, 17.486], [7.556, 3.366, 21.939], [4.052, 5.891, 21.749], [0.556, 5.883, 21.751], [6.851, 5.011, 17.624], [0.554, 3.357, 21.942], [4.052, 7.142, 23.335], [5.8, 0.602, 23.701], [2.301, 9.727, 22.226], [1.87, 2.169, 13.996], [0.552, 8.607, 21.933], [2.305, 5.85, 23.705], [5.804, 4.483, 22.23], [2.643, 2.835, 16.582], [4.14, 0.325, 19.364], [5.935, 5.292, 14.552], [5.802, 9.73, 22.232], [9.306, 4.48, 22.233], [5.576, 3.333, 18.327], [5.653, 4.562, 20.127], [2.417, 7.167, 19.389], [4.012, 5.954, 19.655], [5.679, 9.698, 20.198], [2.3, 3.039, 23.762], [8.325, 9.828, 19.292], [4.053, 3.365, 21.945], [1.076, 5.051, 17.726], [2.168, 4.702, 20.1], [1.704, 8.887, 18.495], [4.331, 4.353, 10.968], [9.301, 0.599, 23.7], [4.053, 8.614, 21.946], [0.552, 0.633, 21.748], [9.419, 5.046, 19.99], [0.772, 1.997, 18.579], [7.551, 5.892, 21.752], [7.624, 3.308, 19.154], [7.472, 5.487, 19.486], [9.303, 3.042, 23.759], [5.801, 5.852, 23.704], [3.78, 2.291, 19.112], [7.553, 1.896, 23.329], [0.554, 6.138, 19.503], [7.552, 8.614, 21.945], [2.301, 0.597, 23.698], [4.051, 1.892, 23.33], [7.799, 1.374, 19.627], [2.516, 9.806, 20.089], [10.545, 10.062, 17.627], [6.114, 2.562, 16.523], [10.514, 8.273, 19.628], [10.438, 2.017, 16.08], [7.269, 8.927, 15.291], [8.241, 3.652, 16.395], [5.438, 2.913, 11.857], [9.366, 8.576, 18.231], [3.065, 0.329, 12.504], [4.547, 2.98, 13.404], [3.977, 4.688, 18.114], [3.22, 6.171, 14.797], [2.678, 4.51, 12.782], [5.68, 6.999, 19.346], [8.361, 8.098, 14.244], [6.005, 1.386, 19.047], [2.098, 10.249, 10.277], [1.342, 2.934, 15.485], [2.768, 0.649, 14.166], [8.764, 1.51, 17.818], [2.166, 9.786, 15.015], [5.511, 8.144, 15.275], [4.858, 6.644, 14.418], [5.225, 9.591, 17.683]]}, "notes_on_the_results": {"known_limit": "Where our DFT code holds a lanthanide's 4f shell in the core, it uses pslibrary's PAW files with an added f projector. That projector was set by agreement with VASP, so a repeat in VASP isn't wholly independent. "}, "run_times": ["melt and quench of 2 cells with the learned potential PET-MAD, 64 runs (167 atoms): 2,354 to 7,652 s each on 4 vCPUs (AMD EPYC, Intel Xeon).", "r²SCAN relaxation in our DFT code, 128 runs (167 atoms): 115 to 1,089 s each on 16 vCPUs (AMD EPYC, Intel Xeon).", "HSE06 single point in our DFT code, 4 runs (167 atoms): 449 to 905 s each on 16 vCPUs (AMD EPYC, Intel Xeon)."]}